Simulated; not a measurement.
{"formula": "Mg2InPN4", "space_group": "Pmn2_1", "property": "point defect", "of": {"defect": "In on Mg's site"}, "method": {"name": "r²SCAN supercell at one k-point, searched from several starting structures in PBEsol, relaxed in VASP, given its energies by single points in our DFT code, corrected for its size, and set against HSE06's band edges", "program": "VASP 6.6.1 for the supercells' structures, with our DFT code for their energies, our DFT code for the band edges and the permittivity, and pydefect 0.10.1 for the correction", "known_error": "This sort of defect wasn't checked systematically, but donors' levels deeper than 0.1 eV were 0.4 eV from measured ones on average, and anion vacancies' 0.6 eV; formation energies were 0.5 eV off for Schottky and Frenkel pairs, nearly all in halides, and a like calculation of neutral oxygen vacancies was 0.8 eV off. All those tests but the oxygen vacancies' had VASP's energies for the supercells, and not our DFT code's. The cells weren't relaxed again in our DFT code, which would usually change the energies only slightly."}, "notes": ["Charges from +1 to −1 were calculated, in a supercell of 64 atoms whose images lie 10.0 Å apart. There, at one mean-value k-point, away from Γ, VASP relaxed eleven defect structures with PBEsol, and then, with r²SCAN, the best at each charge that the defect held. A relaxation stops, often at its first step in the second functional, once it is predicted to gain under 4 meV more in the first or 8 meV in the second, and that gain is counted. One that runs out of steps may have up to 50 meV left. The size correction (after Kumagai and Oba) uses a static permittivity of 7.8 to 9.9 by axis.", "The remaining notes are on the crystal's structure and ground state.", "The gap in r²SCAN is typically 20 to 30% too narrow, by our tests."], "caution": "Some of these results are doubtful; see the notes after them.", "structure": {"cell": {"a": 6.433, "b": 5.662, "c": 5.23}, "sites": [["Mg", "4b", 0.2472, 0.169, 0], ["In", "2a", 0, 0.3522, 0.4981], ["P", "2a", 0, 0.676, 0.9925], ["N", "2a", 0, 0.3938, 0.0828], ["N", "2a", 0, 0.6898, 0.6775], ["N", "4b", 0.2078, 0.8188, 0.1046]], "relaxed_in": "r²SCAN", "starting_structure": "a calculated one from the Alexandria database"}, "values": {"host_band_gap_eV": 3.22, "stable_charges": [1, 0], "transition_levels": [{"charges": "+1/0", "above_valence_band_eV": 3.17, "below_conduction_band_eV": 0.05, "kind": "shallow donor"}], "formation_energy_with_fermi_level_at_valence_band_top_eV": {"+1": -2.13, "0": 1.03, "-1": 4.72}, "formation_energy_with_fermi_level_in_mid_gap_eV": -0.53, "growth_for_these_energies": {"chemical_potentials_from_elements_at_0_K_eV": {"In": 0.0, "Mg": -2.38}, "in_equilibrium_with": ["the phases into which the crystal would decompose, in its place", "elemental In", "solid InN from the Materials Project", "solid Mg₂PN₃ from the Materials Project", "solid MgP₂N₄ from our own calculations"]}, "opposite_growth": {"chemical_potentials_from_elements_at_0_K_eV": {"In": 0.0, "Mg": -1.4}, "in_equilibrium_with": ["the phases into which the crystal would decompose, in its place", "elemental In", "solid InN from the Materials Project", "solid Mg₃N₂ from the Materials Project"], "adds_to_formation_energy_eV": 0.98}}, "ground_state": {"method": "r²SCAN", "program": "our DFT code", "energy_above_hull_meV_per_atom": 8, "magnetic_order": "none"}, "notes_on_the_results": {"notes": ["Aligned by the mean electrostatic potential, HSE06's valence-band top lies 0.65 eV below r²SCAN's, and its conduction-band bottom 0.19 eV above r²SCAN's, whose gap is 2.38 eV with the supercell's settings. Unless it is said below, a deep level stays put while those edges move, so its depth changes by that edge's shift.", "The formation energies and levels are from single points in our DFT code with r²SCAN, at the same k-point, on the structures that VASP relaxed: the perfect cell's and the defect's at charges of +1 and −1. The elements' energies are our DFT code's too, as the chemical potentials are. The structures, the spins, the orbitals that decide which states count and the band masses are VASP's. So are r²SCAN's own gap and band edges above.", "The level (+1/0) is shallow: no deeper state of its electron was found by a search that began in PBEsol, and a hydrogen-like model with a calculated band mass of 0.3 free-electron masses binds it by roughly 0.049 eV. No negative state was found to be stable in the gap (though the crossing (+1/−1) lies only 0.21 eV inside the conduction band).", "At a charge of +1, it has 4 N at 2.09 to 2.14 Å, where Mg had 4 N at 2.04 to 2.09 Å.", "At a charge of −1 it or the atoms near it can rearrange, but the best such structure that was found misses being stable by 0.47 eV where it comes nearest: it has 4 N at 2.14 to 2.32 Å, where Mg had 4 N at 2.04 to 2.09 Å, and lies 0.3 Å off the site.", "By these energies the crystal can't form from N₂ at 1000 K and 1 bar (−1.03 eV for N), so, of the growths that its competing phases allow, the one that needs the least of that gas is taken, whether or not it is the best. These energies put the crystal 8 meV per atom above its competing phases of other formulas, which is within the functional's error, so it is taken as level with them, which narrows the chemical potentials' range or fixes them.", "At a charge of −1 the extra electrons spread widely from each of the search's usual starting structures that settled in PBEsol, whose conduction band lies too low. So four distorted starting structures were relaxed again at a k-point where that band lies 0.67 eV higher. The lowest structure that kept those electrons localised was relaxed in r²SCAN at the usual k-point, and kept them there too.", "With the Fermi level less than 2.13 eV above the valence-band top its energy is below zero, so it would form until it had pushed the Fermi level back.", "Only the nearest neighbours are listed, so longer bonds may be left out. HSE06 often makes so wide a gap too narrow, by a few tenths of an eV or, in the widest, by over 2 eV, so levels may lie further from one edge or both than is given, and one just inside the true gap may be missed. The edges' error also passes into the formation energies of charged states, and of those with a shallow or localised carrier."]}, "run_times": {"this_property": ["Our DFT code, r²SCAN single point, 4 runs: from 7 s (16 atoms, 48 k-points) to 36 s (64 atoms, 1 k-point, charged cell) on 4 vCPUs (Intel Xeon), summing to 1.8 min.", "Our DFT code, HSE06 single point with band energies (16 atoms, 54 k-points, bands at 2 k-points): 54 s on 16 vCPUs (AMD EPYC).", "Our DFT code, r²SCAN single point with band energies (16 atoms, 108 k-points, bands at 4 k-points): 18 s on 4 vCPUs (AMD EPYC).", "Our DFT code, r²SCAN DFPT Γ-point phonons, permittivity and Born charges with their ground state (16 atoms, 96 k-points, further k-points of its own for the field's response): 52 s on 16 vCPUs (AMD EPYC).", "pydefect, finite-size charge corrections, 12 runs: 2 to 3 s each on 4 vCPUs (AMD EPYC), summing to 31 s.", "Its runs, timed or not, include those on the perfect crystal, and any on an element, but not those behind its hull of competing phases."]}}